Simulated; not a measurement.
{"formula": "CmH2Br", "space_group": "R-3m", "property": "refractive index and optical absorption", "method": {"name": "r²SCAN+rVV10 by independent particles, moved to HSE06's gap, without excitons, local fields, phonons or spin–orbit coupling", "program": "dft", "known_error": "We have no test on magnets, and in our tests on 54 other crystals with direct gaps over 1.2 eV, it missed the refractive index measured below the gap by 3% on average."}, "notes": ["Spin–orbit coupling, which is left out, narrows the band gap by an estimated 0.08 eV, and may move the onsets by as much.", "The onsets share the error of HSE06's gap. We have no test on such magnets, and in our tests on four magnetic dioxides of actinides HSE06 missed the measured gap by 0.3 eV on average.", "The remaining notes are on the crystal's structure and ground state.", "Nearly all the compounds of Cm from which the hull is built are copies of like elements' compounds, so a missing competing phase is likelier than usual.", "The gap in r²SCAN+rVV10 is typically 20 to 30% too narrow, by our tests.", "r²SCAN+rVV10 can choose the wrong magnetic order, or give one to a crystal that really has none."], "caution": "Some of these results are doubtful; see the notes after them.", "values": {"refractive_index_at_long_wavelengths": 2.25, "electronic_permittivity": 5.08, "refractive_index_at_589_nm": 2.35, "refractive_index_at_589_nm_by_polarisation": {"across c": 2.4, "along c": 2.26}, "birefringence_at_long_wavelengths": 0.106, "birefringence_at_589_nm": 0.139, "abbe_number": 16, "onset_of_direct_absorption_at_1_per_μm_eV": 3.11, "onset_above_band_gap_eV": 0.46, "onset_of_direct_absorption_at_10_per_μm_eV": 3.85, "direct_absorption_at_589_nm_per_μm": 0, "efficiency_of_an_ideal_solar_cell_0.5_μm_thick_by_direct_absorption_percent": 2.9}, "structure": {"cell": {"a": 3.836, "c": 31.094}, "sites": [["Cm", "6c", 0, 0, 0.114], ["H", "6c", 0, 0, 0.187], ["H", "6c", 0, 0, 0.4542], ["Br", "6c", 0, 0, 0.2827]], "relaxed_in": "r²SCAN+rVV10", "starting_structure": "a guess, made by putting other elements into another crystal's structure, with its cell estimated from like compounds, by learned potentials and a fit to DFT's volumes"}, "ground_state": {"method": "r²SCAN+rVV10", "program": "dft", "energy_above_hull_meV_per_atom": 0, "magnetic_order": "antiferromagnetic"}, "notes_on_the_results": {"notes": ["Every transition is moved up by 0.94 eV, which makes the least direct gap 3.05 eV, as in HSE06. The band gap in HSE06 is 2.65 eV, and without phonons nothing is absorbed between the two.", "The transition across r²SCAN+rVV10's least direct gap is forbidden or nearly so: its Kane energy 2|p|²/m is under 0.01 eV. The first transition at that point whose mean Kane energy is 1 eV or more lies 0.31 eV higher.", "Some polarisation reaches 1 per μm at 3.09 eV, and at 3.34 eV all of them do, a spread of 0.24 eV. By axis, it is first reached at 3.10 eV across c and 3.33 eV along c.", "Up to 10 eV, the mean ε₂, smoothed by 0.1 eV, has peaks of 5.1 at 5.3 eV, 5.2 at 6.4 eV and 6.3 at 8.3 eV.", "Sunlight (AM1.5G) offers 4.5 mA/cm² above the band gap of 2.65 eV, of which a film 500 nm thick on a mirror, with no reflection at its front, absorbs 1.4 by direct transitions. With only the radiative loss of a perfect absorber with that gap, a film's efficiency would be 2.9%. With so indirect a gap a real film also absorbs with a phonon's help, as silicon does, and could be far more efficient.", "In a magnet one shift for all transitions is crude, and those within an ion's own shell, which colour many such crystals, are missing. Its magnetic order, with its orbitals, has less symmetry than the given structure, and so adds to any difference between polarisations. Domains, or warmth, would average that part out. Local fields would lower the index and the absorption most for light polarised perpendicular to its layers. In our tests on four layered semiconductors, that index less the one within the layers was 0.2 to 0.6 too high, so a large birefringence may be half the real one, and a small one many times too small or of the wrong sign. If p, d or f levels of Cm form a band edge, spin–orbit coupling mixes them, which can brighten a weak or forbidden transition, though not one that parity forbids, and can shrink the spread between polarisations. r²SCAN+rVV10 misplaces the f levels of Cm, so the transitions from or to them are unreliable.", "The order of its spins splits polarisations that the given structure makes alike, so the spread of the onsets is unsure, and the birefringence may owe something to that order."]}, "run_times": {"this_property": ["HSE06 single point with band energies (16 atoms, 36 k-points, bands at 4 k-points, spin-polarised): 3.3 min on 16 vCPUs (Intel Xeon).", "r²SCAN+rVV10 single point with independent-particle optics, 2 runs (16 atoms, 196 k-points, spin-polarised): 54 s (1 k-point for the optics, 73 empty bands) and 11 min (102 empty bands, k·p interpolation between the k-points) on 16 vCPUs (Intel Xeon).", "Together these used 4.0 vCPU-hours."]}}